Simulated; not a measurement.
{"formula": "LaAcCr2O8", "space_group": "I-4m2", "property": "relaxed structure and formation energy", "method": {"name": "r²SCAN+U (U = 1 eV on Cr)", "program": "dft", "known_error": "On oxides and halides with a U in our tests, it missed measured formation enthalpies by 0.03 eV per atom and volumes by 1% on average."}, "notes": ["A learned potential took the relaxation's first steps, and DFT finished it. No distortion of lower symmetry was looked for, except any that an order of spins or orbitals brings, so the crystal may be unstable against one.", "The values with spin–orbit coupling rest on a further run, with no atom moved and the spins started along c. All the others leave it out.", "The hull is built from a list of measured and predicted phases of these elements, in the same method. Most of those were relaxed by a learned potential and then loosely by DFT, which in a few left the potential's cell as it was.", "The energies of the metals with a U, and of O₂, F₂ and Cl₂, each have a shift that is fitted to measured formation enthalpies.", "A label such as Cr1 counts that element's sites, in the structure's order.", "The formation energy is relative to double hcp La, Cr's fitted energy, fcc Ac and O₂'s fitted energy.", "Our list of phases has no other structure of this formula, so none was compared.", "Actinium has no stable isotope, so this crystal is radioactive.", "r²SCAN+U can choose the wrong magnetic order, or give one to a crystal that really has none."], "caution": "Some of these results are doubtful; see the notes after them.", "values": {"formation_energy_eV_per_atom": -2.783, "energy_above_hull_meV_per_atom": 24, "band_gap_eV": 0.49, "gap_is_direct": true, "least_direct_gap_eV": 0.49, "density_g_per_cm3": 5.32, "volume_Å3_per_atom": 15.55, "magnetic_order": "ferrimagnetic", "kind_of_order_is_decided_in_this_method": true, "net_moment_μB_per_formula_unit": 0.0, "formation_energy_with_spin_orbit_eV_per_atom": -2.783, "band_gap_with_spin_orbit_eV": 0.49, "dimensions_of_bonding": 3, "is_polar": false, "nearest_neighbours_Å": {"Cr–O": 1.7, "La–O": 2.51, "Ac–O": 2.54}, "neighbours": {"La": "8 O (4 at 2.51 and 4 at 2.53 Å) [distorted LaO₈ triangular dodecahedron]", "Cr1": "4 O at 1.70 Å [CrO₄ tetrahedron, angles 98 to 115°]", "Cr2": "4 O at 1.70 Å [CrO₄ tetrahedron, angles 101 to 114°]", "Ac": "8 O (4 at 2.54 and 4 at 2.58 Å)", "O1": "1 Cr at 1.70 Å, 1 La at 2.53 Å and 1 Ac at 2.54 Å", "O2": "1 Cr at 1.70 Å, 1 La at 2.51 Å and 1 Ac at 2.58 Å"}, "shortest_distances_of_other_pairs_Å": {"La–Cr": 3.29, "Cr–Ac": 3.29}, "lowest_mixture_of_other_formulas": [{"formula": "AcCrO4", "space_group": "P2_1/c", "share_of_atoms": 0.5, "formation_energy_eV_per_atom": -2.825, "structure_is_by_analogy": true}, {"formula": "LaCrO4", "space_group": "P2_1/c", "share_of_atoms": 0.5, "formation_energy_eV_per_atom": -2.789, "structure_is_from": "the Materials Project"}], "energy_above_that_mixture_meV_per_atom": 24}, "structure": {"cell": {"a": 7.527, "c": 6.588}, "sites": [["La", "2a", 0, 0, 0], ["Cr", "2b", 0, 0, 0.5], ["Cr", "2c", 0, 0.5, 0.25], ["Ac", "2d", 0, 0.5, 0.75], ["O", "8i", 0.1706, 0, 0.3311], ["O", "8i", 0.325, 0, 0.9134]], "relaxed_in": "r²SCAN+U (U = 1 eV on Cr)", "before_relaxation": {"source": "a calculated one from the Alexandria database", "space_group": "I-4m2", "cell": {"a": 7.606, "c": 6.623}, "sites": [["La", "2a", 0, 0, 0], ["Cr", "2b", 0, 0, 0.5], ["Cr", "2c", 0, 0.5, 0.25], ["Ac", "2d", 0, 0.5, 0.75], ["O", "8i", 0.172, 0, 0.3296], ["O", "8i", 0.3209, 0, 0.9111]]}}, "notes_on_the_results": {"notes": ["Through its 8 O, La shares edges with 2 Cr and 4 Ac, and corners with 4 Cr. Through its 4 O, Cr1 shares edges with 2 La, and corners with 4 Ac. Through its 4 O, Cr2 shares edges with 2 Ac, and corners with 4 La. Through its 8 O, Ac shares edges with 4 La and 2 Cr, and corners with 4 Cr.", "Its opposed Cr moments are equal, as in an antiferromagnet, and it counts as ferrimagnetic only because no symmetry relates their sites.", "Occupations of the d shells' natural orbitals, out of 1 for each spin, with U = 1 eV on Cr: Cr1, majority 0.96, 0.43 × 2, 0.40, 0.36 and minority 0.39 × 2, 0.34, 0.32, 0.26; Cr2, majority 0.96, 0.42 × 2, 0.41, 0.37 and minority 0.38 × 2, 0.35, 0.33, 0.26.", "The electrons with a U may settle in several states, and this is the lowest that a search found in this cell.", "The band gap is direct, at the zone-boundary point k = (1, 0, 0). Both edges of the gap belong to the spin of the negative moments. Here k is in the reciprocal axes of the conventional cell.", "In our tests on oxides of tetravalent or pentavalent Cr, so narrow a gap in r²SCAN with a U was typically a quarter of HSE06's. So it may be several times too narrow, though the only one that we could set against measurement was too wide."]}, "run_times": {"relaxation_and_ground_state": ["The learned potential PET-OMat, first guess at the structure, which DFT may not use (12 atoms): 7 s on 4 vCPUs (Intel Xeon).", "r²SCAN+U single point, 17 runs: from 8 s (12 atoms, 3×3×3 k-mesh, spin-polarised, light settings) to 5.2 min (12 atoms, 5×5×5 k-mesh, spin-polarised, light settings) on 4 vCPUs, summing to 22 min.", "r²SCAN+U single point, 8 runs (spin-polarised): from 16 s (24 atoms, 32 k-points, light settings) to 81 s (48 atoms, 16 k-points, light settings) on 16 vCPUs, summing to 6.4 min.", "r²SCAN+U search for the lowest filling of the orbitals, 2 runs (12 atoms, 3×3×3 k-mesh, spin-polarised, light settings): 9 s to 2.5 min each on 4 vCPUs.", "r²SCAN+U relaxation (12 atoms, 5×5×5 k-mesh, spin-polarised, 7 steps): 79 s on 16 vCPUs (Intel Xeon).", "r²SCAN+U single point with band energies (12 atoms, 6×6×6 k-mesh, bands at 66 k-points, spin-polarised): 42 s on 16 vCPUs (Intel Xeon).", "r²SCAN+U single point with band energies, 2 runs (12 atoms, spin-polarised): 40 s (4×4×4 k-mesh, bands at 9 k-points) and 44 s (6×6×6 k-mesh, bands at 6 k-points) on 4 vCPUs.", "r²SCAN+U+SOC single point with band energies (12 atoms, 4×4×4 k-mesh, bands at 9 k-points): 49 s on 16 vCPUs (Intel Xeon).", "Together these used 4.2 vCPU-hours."]}}